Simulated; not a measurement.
{"material": "amorphous TeO₂", "defect": "electrons trapped by the film itself, singly and as a closed-shell pair", "method": "These results are calculated by density functional theory, in the hybrid HSE06 unless a key names another functional. The film is modelled by 6 periodic cells, with no surface, which were chosen from 8 for a low energy and a wide gap. First the learned potential PET-MAD-S 1.6 quenched them from the melt at about 50 K/ps, with springs to keep hot anions from pairing. r²SCAN then aged each by keeping whichever of over 100 local disturbances lowered it, and r²SCAN+rVV10 relaxed it to zero stress. Plain r²SCAN then relaxed its atoms once more. Each site is one cell, with the deepest trap that was found in it at each charge. A pair can lie elsewhere than a single carrier, or switch several bonds, so U needn't be one trap's. Our plane-wave PAW DFT code relaxed each charge at fixed volume and spin, first in r²SCAN (500 eV) from distorted starts and from the neighbouring charges' structures, and then in HSE06 (450 eV) from the best of those, at Γ. Spin–orbit coupling and zero-point motion are left out. Charged cells have Kumagai and Oba's correction, and vertical levels that of Gake et al., both in our own code, with the film's dielectric constants from perturbation theory in r²SCAN, at Γ in one to three of its cells.", "known_error": "In our tests, mostly on vacancies, H and main-group guests in oxides and nitrides, a site's thermodynamic level in HSE06 moved by 0.05 eV in VASP at the same structures (root mean square), by 0.2 in a cell four times as large, and by 0.2 with 60% more starts, which moved a mean of six sites by 0.1. Most hardly moved, and a few by 1 eV or more. Those starts moved HSE06's vertical levels by 0.4 eV, and formation energies in both HSE06 and r²SCAN by 0.2, apart from two sites in Si₃N₄. Where we compared them, HSE06's gaps of such cells lay from about 1.5 eV under measured ones (SiO₂ and AlN) to about 1 over (Nb₂O₅), so whether a level near an edge is in a real film's gap isn't settled.", "check_against_measurements": "In HSE06, eleven vertical levels in amorphous oxides were 0.9 eV from measured absorption, photoemission and detrapping energies (root mean square), which misses our bar of 0.6, though an absorption also has the attraction that these leave out. The error in a change was 1.2 eV, against 2.1 for predicting none. HSE06's thermodynamic levels in two silicate glasses failed against redox potentials in melts: under 80% of pairs were in order, and changes were worse than predicting none. A melt compensates each charge and these cells don't, and the errors follow the defect's charge, by about 1 eV for each unit.", "definitions": "A level is the Fermi level at which two relaxed charges are equal in energy, whatever barrier lies between them. A vertical level keeps the atoms of its first charge, and has no attraction between electron and hole. Each method's edges are its own highest filled and lowest empty levels of the same cell with nothing added. They can be tail states, and they and the film's own traps can lie on the miscoordinated atoms that a fast quench leaves. U is the level at which a charge gains an electron less that at which it loses one. A carrier counts as spread if under about half of it lies in a sphere of 15 atoms' volume. So small a cell can't hold a shallow, hydrogen-like state. A state with no unpaired electron is spin-restricted. Each method has its own state of each charge, which is the lowest that it found, except that one with a spread carrier has to be 0.7 eV lower to count. Charges that weren't tried can be lower, as the film itself can trap further carriers. A bond is any contact within 0.45 Å of the covalent radii's sum that no third atom bridges at over 80°. An atom's spin or share is that in its Voronoi cell.", "charges_tried": ["0", "−1", "−2"], "site": "4 of 6", "the_host_cells_atoms_by_number_of_bonds_in_r2scan": {"O": {"1": 3, "2": 59, "3": 6}, "Te": {"3": 8, "4": 15, "5": 11}}, "structure_before_relaxing_made_from_the_r2scan_host": {"lattice_angstrom": [[12.537, -0.058, 0.458], [-0.056, 11.544, 0.26], [0.458, 0.265, 11.559]], "positions_angstrom": {"O1": [10.78, 6.25, 7.0], "O2": [3.38, 7.62, 10.24], "O3": [12.35, 3.47, 6.59], "O4": [8.45, 5.75, 5.36], "O5": [10.99, 3.39, 11.59], "O6": [0.16, 9.71, 6.45], "O7": [2.92, 10.2, 11.82], "O8": [7.01, 1.0, 10.24], "O9": [11.35, 1.76, 4.79], "O10": [3.28, 4.28, 3.96], "O11": [6.28, 2.68, 6.14], "O12": [9.64, 2.76, 2.69], "O13": [7.9, 2.53, 0.79], "O14": [8.27, 0.73, 6.98], "O15": [9.73, 3.59, 6.33], "O16": [2.31, -0.44, 7.22], "O17": [4.28, 2.74, 9.45], "O18": [11.48, 2.67, 8.94], "O19": [4.43, 6.4, 12.42], "O20": [1.34, 10.95, 2.54], "O21": [1.52, 6.46, 3.62], "O22": [1.85, 5.16, 6.07], "O23": [5.46, 1.57, 0.75], "O24": [4.84, 11.61, 3.21], "O25": [7.72, 4.66, 2.72], "O26": [6.37, 2.29, 3.36], "O27": [4.58, 11.33, 9.63], "O28": [5.67, 8.5, 7.51], "O29": [2.14, 4.3, 10.76], "O30": [10.29, 7.3, 3.62], "O31": [10.35, 7.36, 0.86], "O32": [10.05, 8.6, 7.93], "O33": [11.82, 0.86, 2.49], "O34": [3.6, 8.21, 2.86], "O35": [6.98, 10.05, 10.44], "O36": [2.9, 8.18, 7.57], "O37": [4.67, 8.63, 0.32], "O38": [9.63, 0.25, 1.19], "O39": [6.56, 9.25, 3.88], "O40": [3.01, 2.3, 0.75], "O41": [5.58, 5.67, 7.06], "O42": [5.93, 11.35, 5.8], "O43": [8.91, 8.07, 10.22], "O44": [6.93, 10.94, 1.59], "O45": [7.34, 8.33, 0.96], "O46": [5.19, 3.94, 1.49], "O47": [10.16, 10.73, 6.66], "O48": [1.02, 9.2, 9.26], "O49": [8.82, 2.9, 9.76], "O50": [11.47, 10.47, 4.43], "O51": [7.74, 7.01, 8.02], "O52": [1.34, 2.24, 2.89], "O53": [12.22, 9.39, 1.2], "O54": [3.96, 9.32, 5.34], "O55": [3.1, 5.12, 8.42], "O56": [9.08, 9.53, 2.62], "O57": [1.91, 1.06, 9.57], "O58": [4.04, 6.66, 5.15], "O59": [2.25, 2.69, 7.28], "O60": [9.95, 11.22, 9.35], "O61": [6.67, 5.86, 0.29], "O62": [8.89, 8.91, 5.25], "O63": [5.78, 4.79, 4.5], "O64": [1.53, 4.6, 1.81], "O65": [11.48, 7.15, 9.66], "O66": [12.71, 0.88, 6.87], "O67": [0.73, 7.44, 10.99], "O68": [10.93, 4.95, 2.21], "Te69": [3.86, 4.52, 10.01], "Te70": [11.04, 2.03, 6.73], "Te71": [0.45, 0.61, 3.63], "Te72": [7.11, 2.78, 10.92], "Te73": [6.55, 11.16, 3.78], "Te74": [8.9, 10.4, 8.1], "Te75": [4.1, 9.6, 7.18], "Te76": [10.44, 2.04, 10.33], "Te77": [5.58, 5.74, 1.83], "Te78": [5.58, 11.17, 11.2], "Te79": [6.41, 1.03, 6.96], "Te80": [9.97, 0.86, 2.95], "Te81": [11.49, 6.75, 2.25], "Te82": [1.1, 4.16, 7.5], "Te83": [0.91, 10.87, 0.69], "Te84": [8.3, 8.12, 3.68], "Te85": [2.99, 7.88, 0.73], "Te86": [4.61, 2.18, 2.3], "Te87": [9.21, 4.03, 1.27], "Te88": [3.28, 1.3, 8.41], "Te89": [4.22, 4.83, 5.76], "Te90": [11.85, 8.58, 10.97], "Te91": [7.32, 3.64, 4.33], "Te92": [8.41, 10.08, 0.89], "Te93": [2.71, 7.94, 4.46], "Te94": [1.26, 2.94, 0.89], "Te95": [0.41, 11.0, 7.84], "Te96": [10.24, 5.22, 5.53], "Te97": [9.75, 6.88, 8.78], "Te98": [1.85, 7.46, 9.15], "Te99": [1.41, 4.57, 3.79], "Te100": [6.65, 7.13, 6.54], "Te101": [11.05, 9.24, 5.81], "Te102": [7.05, 8.03, 10.84]}}, "gap_in_hse06_ev": 3.91, "gap_in_r2scan_ev": 3.1, "levels": [{"charges": "0/−1", "above_valence_edge_in_hse06_ev": 2.85, "below_conduction_edge_in_hse06_ev": 1.06, "above_valence_edge_in_r2scan_ev": 2.21}, {"charges": "−1/−2", "above_valence_edge_in_hse06_ev": 2.1, "below_conduction_edge_in_hse06_ev": 1.81, "above_valence_edge_in_r2scan_ev": 1.65}, {"charges": "0/−2", "above_valence_edge_in_hse06_ev": 2.47, "below_conduction_edge_in_hse06_ev": 1.44, "above_valence_edge_in_r2scan_ev": 1.93}], "vertical_levels": [{"from_charge": "−1", "to_charge": "0", "above_valence_edge_in_hse06_ev": 0.35, "below_conduction_edge_in_hse06_ev": 3.56}, {"from_charge": "−1", "to_charge": "−2", "above_valence_edge_in_hse06_ev": 3.05, "below_conduction_edge_in_hse06_ev": 0.86}, {"from_charge": "−2", "to_charge": "−1", "above_valence_edge_in_hse06_ev": 1.21, "below_conduction_edge_in_hse06_ev": 2.7}], "u_by_charge_in_hse06_ev": {"−1": -0.75}, "states_in_hse06": [{"charge": "0", "unpaired_electrons": 0, "lowest_of_the_charges_tried_at_fermi_levels": "below 2.47 eV", "unpaired_electrons_tried_in_either_method": [0], "starts": {"HSE06": 1, "r²SCAN": 6}, "largest_force_ev_per_angstrom": 0.032}, {"charge": "−1", "unpaired_electrons": 1, "carriers": "bound", "correction_included_in_hse06_ev": 0.01, "atoms_with_most_spin": [{"atom": "Te79", "spin": 0.6, "bonds": "O at 1.85, O at 1.89 Å"}, {"atom": "O11", "spin": 0.14, "bonds": "Te at 1.85, Te at 2.27 Å"}], "other_minima": [{"uncorrected_energy_over_this_in_hse06_ev": 0.15, "unpaired_electrons": 1}, {"uncorrected_energy_over_this_in_hse06_ev": 0.3, "unpaired_electrons": 1}, {"uncorrected_energy_over_this_in_hse06_ev": 0.52, "unpaired_electrons": 1}], "unpaired_electrons_tried_in_either_method": [1], "starts": {"HSE06": 6, "r²SCAN": 12}, "largest_force_ev_per_angstrom": 0.03, "relaxed_positions_of_atoms_that_moved_over_0.15_angstrom": {"O6": [0.03, 9.77, 6.61], "O7": [3.01, 10.18, 11.99], "O14": [8.16, 0.83, 7.13], "O20": [1.28, 10.91, 2.68], "O28": [5.73, 8.57, 7.34], "O29": [2.24, 4.17, 10.81], "O31": [10.24, 7.54, 0.92], "O34": [3.45, 8.18, 2.77], "O36": [3.01, 8.3, 7.43], "O40": [3.04, 2.11, 0.88], "O42": [5.75, 10.95, 5.85], "O44": [6.94, 10.92, 1.43], "O47": [9.99, 10.8, 6.65], "O48": [1.11, 9.1, 9.38], "O54": [3.92, 9.26, 5.14], "O57": [2.03, 1.04, 9.7], "O67": [0.48, 7.29, 11.26], "O68": [10.94, 5.05, 2.09], "Te73": [6.43, 10.99, 4.06], "Te74": [8.78, 10.54, 8.13], "Te75": [4.38, 9.81, 6.86], "Te79": [6.68, 1.89, 7.64], "Te81": [11.52, 6.85, 2.12], "Te98": [2.08, 7.53, 8.85], "Te101": [10.93, 9.29, 5.91]}}, {"charge": "−2", "unpaired_electrons": 0, "carriers": "bound", "lowest_of_the_charges_tried_at_fermi_levels": "above 2.47 eV", "correction_included_in_hse06_ev": 0.13, "trapped_pairs": [{"what": "a pair of electrons", "mainly_on": [{"atom": "Te79", "share": 0.56, "bonds": "O at 1.94, O at 1.98 Å"}, {"atom": "O11", "share": 0.1, "bonds": "Te at 1.94, Te at 2.08 Å"}]}], "unpaired_electrons_tried_in_either_method": [0], "starts": {"HSE06": 1, "r²SCAN": 40}, "largest_force_ev_per_angstrom": 0.037, "relaxed_positions_of_atoms_that_moved_over_0.15_angstrom": {"O1": [10.82, 6.4, 6.85], "O6": [-0.07, 9.78, 6.69], "O7": [2.99, 10.22, 12.07], "O11": [6.13, 2.77, 5.93], "O14": [8.19, 1.04, 7.15], "O15": [9.75, 3.76, 6.37], "O16": [2.2, -0.33, 7.3], "O20": [1.23, 10.92, 2.74], "O28": [5.73, 8.62, 7.36], "O29": [2.21, 4.17, 10.83], "O31": [10.24, 7.53, 0.92], "O32": [9.88, 8.69, 7.88], "O34": [3.47, 8.19, 2.75], "O36": [3.02, 8.37, 7.41], "O39": [6.52, 9.11, 3.74], "O40": [2.99, 2.1, 0.88], "O42": [5.83, 10.91, 5.79], "O47": [9.9, 10.87, 6.63], "O48": [1.11, 9.12, 9.39], "O50": [11.39, 10.58, 4.6], "O54": [3.95, 9.28, 5.1], "O58": [3.99, 6.63, 5.01], "O60": [9.87, 11.45, 9.31], "O66": [12.56, 0.89, 7.0], "O67": [0.48, 7.29, 11.25], "Te70": [11.0, 2.16, 6.79], "Te71": [0.31, 0.61, 3.76], "Te73": [6.46, 10.97, 3.96], "Te74": [8.66, 10.83, 8.1], "Te75": [4.42, 9.88, 6.79], "Te79": [6.54, 2.0, 7.66], "Te83": [0.97, 10.88, 0.86], "Te95": [0.34, 11.09, 8.0], "Te98": [2.1, 7.58, 8.83], "Te101": [10.85, 9.32, 5.98]}}]}